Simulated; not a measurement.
{"formula": "Fr2YCuBr6", "space_group": "Fm-3m", "property": "spin–orbit splittings at the band edges", "method": {"name": "r²SCAN with spin–orbit coupling", "program": "dft", "known_error": "In our tests on 11 semiconductors with no atom heavier than tellurium, r²SCAN's split-off energies were typically 5% under the measured ones (in Carrier and Wei, arXiv:cond-mat/0403409), while its gaps are usually too narrow, and its spin splittings have had only one test against measurement (Sakano et al., arXiv:1205.3005)."}, "notes": ["The bands, and so the gap, were made self-consistent with spin–orbit coupling, with no atom moved.", "The crystal has an inversion, which with time reversal keeps every level twofold, so no band's spins are split.", "The remaining notes are on the crystal's structure and ground state.", "Nearly all the compounds of Fr from which the hull is built are copies of like elements' compounds, so a missing competing phase is likelier than usual.", "r²SCAN binds monovalent Cu in halides too weakly against divalent Cu and the metal, by 0.3 to 0.5 eV for each Cu atom in our tests against measurement. So it makes the real CuCl, CuBr and CuI unstable, and halides with less Cu too stable.", "r²SCAN+rVV10 puts Cu's and Ag's filled d levels too high, so such a compound's gap is typically 1 to 2 eV too narrow, and can close."], "values": {"r²SCAN_gap_without_the_coupling_eV": 2.65, "r²SCAN_gap_with_the_coupling_eV": 2.62, "valence_top_at": "L", "conduction_bottom_at": "X", "valence_spin_splitting_meV": 0, "valence_spin_splitting_coefficient_α_eV_Å": 0, "conduction_spin_splitting_meV": 0, "conduction_spin_splitting_coefficient_α_eV_Å": 0}, "structure": {"cell": {"a": 10.924}, "sites": [["Fr", "8c", 0.25, 0.25, 0.25], ["Y", "4a", 0, 0, 0], ["Cu", "4b", 0.5, 0.5, 0.5], ["Br", "24e", 0.2551, 0, 0]], "relaxed_in": "r²SCAN+rVV10", "starting_structure": "a guess, made by putting other elements into another crystal's structure, with its cell estimated from like compounds, by learned potentials and a fit to DFT's volumes"}, "ground_state": {"method": "r²SCAN+rVV10", "program": "dft", "energy_above_hull_meV_per_atom": 27, "magnetic_order": "none"}, "notes_on_the_results": {"notes": ["Without the coupling, neither edge is a threefold level that lies clear of the other bands, so no split-off energy is given."]}, "run_times": {"this_property": ["r²SCAN single point, 2 runs (10 atoms): 6 s (3×3×3 k-mesh) and 11 s (5×5×5 k-mesh) on 4 vCPUs (Intel Xeon).", "r²SCAN single point with band energies, 2 runs (10 atoms, 3×3×3 k-mesh): 10 s (bands at 22 k-points) and 11 s (bands at 6 k-points) on 4 vCPUs (Intel Xeon).", "r²SCAN+SOC single point with band energies (10 atoms, 3×3×3 k-mesh, with a search for the band edges over many further k-points): 1.9 min on 16 vCPUs (Intel Xeon).", "Together these used 33 vCPU-minutes."]}}